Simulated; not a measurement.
{"formula": "Zr3PdAl3Si2", "space_group": "P-62m", "property": "orbital make-up of the electronic states", "method": {"name": "r²SCAN, with Löwdin's projections of the states", "program": "our DFT code", "known_error": "In our tests on 61 crystals, our DFT code and VASP agreed within 0.05 eV on a centre and 1 point on a share nine times in ten, but another choice of orbitals often changes a share by 10 to 60% of itself, and typically moves a centre by 0.1 eV, or by 0.3 for an early metal's d and 0.7 for a metal's p."}, "notes": ["Our DFT code projects the states on free atoms' orbitals, made orthogonal by Löwdin's method, and our own script averages over energy, so counts and shares are approximate.", "A shell's centre is the mean energy of the middle 80% of its filled states, over all its element's atoms, and its marks are the means around their 10% and 90% points. Its count includes its share of the bonds, so a formally empty shell has one too.", "Energies are from the Fermi level, and states are counted down to −12 eV, or −17 for Zr 4d, Al 3p and Si 3p. A shell may have gaps between its marks, so its centre is a mean and needn't be a level. Weight in a distant band can pull a mark far out, and the centre too.", "Densities of states are of both spins, and are converged to about 5%, except beside narrow peaks and in dips. Those at the Fermi level are averaged over about 0.1 eV, so beside a steep edge they take in its tail.", "The rest of the states lies in shells that aren't named, such as most elements' outer s, or in no orbital, as between the atoms. Most metals' empty p shells aren't projected on, so their neighbours' counts and shares take in part of that weight."], "caution": "The crystal's structure or ground state is in some doubt; see the notes after the results.", "values": {"filled_shells": {"Zr 4d": {"electrons_per_atom": 3.2, "centre_eV": -2.44, "lower_mark_eV": -6.4, "upper_mark_eV": -0.3}, "Pd 4d": {"electrons_per_atom": 9.3, "centre_eV": -4.66, "lower_mark_eV": -5.9, "upper_mark_eV": -3.0}, "Al 3p": {"electrons_per_atom": 2.2, "centre_eV": -3.94, "lower_mark_eV": -8.5, "upper_mark_eV": -1.0}, "Si 3p": {"electrons_per_atom": 3.0, "centre_eV": -3.71, "lower_mark_eV": -6.5, "upper_mark_eV": -1.8}}, "states_at_the_fermi_level_per_eV_per_atom": 0.58, "mean_states_per_eV_per_atom_in_ranges_from_the_fermi_level": {"−1.5 to 0 eV": 0.41, "−0.3 to 0 eV": 0.57, "0 to 0.3 eV": 0.67, "0 to 1.5 eV": 0.52}, "shares_at_the_fermi_level_percent": {"Zr 4d": 72, "Al 3p": 10, "Si 3p": 5, "Pd 4d": 3, "the rest": 10}, "states_at_the_fermi_level_per_eV_per_atom_of_its_element": {"Zr 4d": 1.25, "Pd 4d": 0.18, "Al 3p": 0.17, "Si 3p": 0.12}}, "structure": {"cell": {"a": 6.715, "c": 3.909}, "sites": [["Zr", "3f", 0.4213, 0, 0], ["Pd", "1a", 0, 0, 0], ["Al", "3g", 0.7541, 0, 0.5], ["Si", "2d", "1/3", "2/3", 0.5]], "relaxed_in": "r²SCAN", "starting_structure": "a calculated one from the Alexandria database"}, "ground_state": {"method": "r²SCAN", "program": "our DFT code", "energy_above_hull_meV_per_atom": 76, "magnetic_order": "ferromagnetic", "kind_of_order_is_decided_in_this_method": false}, "notes_on_the_results": {"notes": ["Within 1.5 eV of the Fermi level the density of states, per eV and atom and averaged over about 0.1 eV, is highest (0.67) at +0.05 eV. It stays above half of that from −0.88 to +0.53 eV. Within 1.5 eV of the Fermi level it is lowest (0.26) at +0.60 eV.", "The remaining notes are on the crystal's structure and ground state.", "The magnetic order is undecided, since the lowest states are too close to rank with confidence. DFT often gives a metal weak moments that the real one lacks, so this one's may not be real."]}, "run_times": {"this_property": ["Our DFT code, r²SCAN single point with density of states, 2 runs (9 atoms, 2,448-point k-mesh for the density of states, spin-polarised): 37 s (1,134 k-points) and 38 s (324 k-points) on 16 vCPUs (AMD EPYC)."]}}